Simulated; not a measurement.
{"formula": "CaIrO3", "space_group": "Cmcm", "property": "relaxed structure and ground state", "method": {"name": "PBE+D3", "program": "dft", "in_general": "The crystal is relaxed with density functional theory in a plane-wave PAW code, using PBE+D3, with spin. That is PBE, a GGA functional, with the D3(BJ) correction for dispersion forces. DFT starts from a learned potential's guess (PET-MAD or PET-OMat) where that lies near the starting structure, and from the starting structure too where the guess goes far. A few collinear magnetic orders are tried wherever a moment survives, and the relaxation keeps the starting symmetry unless such an order lowers it. All this is at 0 K, for perfectly ordered crystals, without zero-point energy, spin–orbit coupling or a Hubbard U.", "caveats": ["The ground state's runs didn't search the filling of the open d or f shell, so a state of lower energy, perhaps with a gap, may have been missed."]}, "structure": {"cell": {"a": 3.185, "b": 9.753, "c": 7.295}, "sites": [["Ca", "4c", 0, 0.2482, 0.25], ["Ir", "4a", 0, 0, 0], ["O", "4c", 0, 0.9217, 0.25], ["O", "8f", 0, 0.3736, 0.5502]], "relaxed_in": "PBE+D3", "starting_structure": "a measured one from the Crystallography Open Database", "before_relaxation": {"space_group": "Cmcm", "cell": {"a": 3.136, "b": 9.884, "c": 7.299}, "sites": [["Ca", "4c", 0, 0.2504, 0.25], ["Ir", "4a", 0, 0, 0], ["O", "4c", 0, 0.925, 0.25], ["O", "8f", 0, 0.3728, 0.5504]]}}, "values": {"volume_Å3_per_atom": 11.33, "density_g_per_cm3": 8.22, "formation_energy_eV_per_atom": -1.749, "band_gap_eV": 0.0, "magnetic_order": "antiferromagnetic", "net_spin_moment_μB_per_formula_unit": 0.0, "largest_atomic_spin_moment_μB": 0.31}, "measured": ["Measured at 293 K: a = 3.136 Å, b = 9.884 Å and c = 7.299 Å (Martin et al., American Mineralogist, 2007; COD 9010357). The relaxed volume is 0.2% larger. In the measured cell, the relaxed fractional coordinates put every atom within 0.04 Å of its measured place."], "notes_on_the_results": {"notes": ["Relaxed CaIrO₃: space group Cmcm, 10 atoms in the primitive cell, 11.33 Å³ per atom, 8.22 g/cm³", "Neighbours: Ca has 8 O (2 at 2.32, 4 at 2.46 and 2 at 2.51 Å) [1 more O at 3.18 Å]. Ir has 6 O (2 at 1.98 and 4 at 2.05 Å) [IrO₆ octahedron, angles 78 to 102°]. O1 has 2 Ir at 1.98 Å (135° apart) and 2 Ca at 2.32 Å. O2 has 2 Ir at 2.05 Å (102° apart) and 3 Ca (2 at 2.46 and 1 at 2.51 Å). The shortest Ca–Ir distance is 3.03 Å, Ca–Ca 3.18 Å and Ir–Ir 3.18 Å.", "Formation energy: −1.749 eV per atom, from fcc Ca (space group Fm-3m), fcc Ir (space group Fm-3m) and O₂ molecules.", "Magnetism: antiferromagnetic, with no net moment. Spins are parallel out to 3.18 Å, and opposed in half of the Ir–Ir pairs at 3.65 Å and in half at 4.84 Å. The spins form (001) layers 3.6 Å apart, two up and two down. The moments within atomic spheres, whose radii are about 0.4 of each atom's shortest bond and so grow with it, are Ir ±0.31; O1 ±0.11 and 0.00; O2 ±0.07 μB.", "This is the lowest state found from ten collinear starts. On the structure relaxed from parallel spins, rougher runs with fewer k-points give the states these energies in meV per Ir, by the share of Ir–Ir pairs that are opposed: half at 3.65 Å and all at 5.12 Å, −6.8; this order (half at 3.65 Å and none at 5.12 Å), −3.9; all at 3.65 Å and none at 5.12 Å, −2.1; none at 3.65 Å and all at 5.12 Å, −0.2; parallel, 0. With each relaxed and with the full k-points, this state lies 7.5 meV per Ir below parallel spins. The order that is lowest in the list ends 0.2 meV per Ir above this one. The list leaves out further states, from +4.4 up.", "Band gap (PBE+D3): none, so it is a metal. The density of states at the Fermi level, averaged over about 0.1 eV, is 0.40 per eV per atom."]}, "run_times": {"this_calculation": ["PBE+D3 single point, 16 runs: from 3 s (10 atoms, 162 k-points, light settings) to 18 s (10 atoms, 768 k-points, spin-polarised) on 4 vCPUs (AMD EPYC), summing to 2.8 min.", "PBE+D3 single point, 3 runs (spin-polarised): from 9 s (10 atoms, 768 k-points) to 87 s (20 atoms, 384 k-points) on 16 vCPUs (AMD EPYC), summing to 2.5 min.", "PBE+D3 relaxation, 6 runs (spin-polarised): from 7 s (10 atoms, 324 k-points, 5 steps) to 42 s (10 atoms, 768 k-points, 5 steps) on 16 vCPUs, summing to 2.5 min.", "PBE+D3 single point with band energies (20 atoms, 384 k-points, bands at 188 k-points, spin-polarised): 80 s on 16 vCPUs (AMD EPYC).", "s-dftd3, D3 dispersion energies at several volumes (10 atoms): 1 s on 4 vCPUs (Intel Xeon).", "Together these used 1.9 vCPU-hours."]}}